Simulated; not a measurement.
{"formula": "Li4Sr3As2P2", "space_group": "Immm", "property": "band gap", "method": {"name": "HSE06, without phonons or spin–orbit coupling, but for the values that name the coupling", "program": "dft", "known_error": "In our tests on 27 semiconductors to which it gave under 1 eV, HSE06 missed the measured gap by 0.2 eV on average."}, "notes": ["HSE06's band edges were sought on its k-mesh, at points where the ground state's bands lie at or near their edges, and where its own levels pointed to a narrower gap. So a place that symmetry doesn't fix is usually taken from those bands, and is only rough.", "Coordinates of k are in the reciprocal axes of the conventional cell."], "structure": {"cell": {"a": 4.474, "b": 6.884, "c": 14.819}, "sites": [["Li", "8l", 0, 0.3033, 0.3252], ["Sr", "2a", 0, 0, 0], ["Sr", "4j", 0.5, 0, 0.3713], ["As", "4i", 0, 0, 0.2111], ["P", "4h", 0, 0.1659, 0.5]], "relaxed_in": "r²SCAN", "starting_structure": "a calculated one from the Open Quantum Materials Database"}, "values": {"band_gap_eV": 0.64, "gap_type": "indirect", "valence_top_at": "zone-boundary point k = (0, 0, 1)", "conduction_bottom_at": "near k = (0, 0.51, 0.04)", "least_direct_gap_eV": 0.95, "least_direct_gap_at": "near k = (0, 0.48, 0.03)", "band_gap_with_spin_orbit_eV": 0.63}, "ground_state": {"method": "r²SCAN", "program": "dft", "energy_above_hull_meV_per_atom": 0, "band_gap_eV": 0.31, "magnetic_order": "none"}, "notes_on_the_results": {"notes": ["The gap with spin–orbit coupling is HSE06's, less the 0.01 eV that the coupling takes from the gap in r²SCAN on this structure."]}, "run_times": {"this_property": ["HSE06 single point with band energies (11 atoms, 72 k-points, bands at 5 k-points): 24 s on 16 vCPUs (Intel Xeon).", "r²SCAN+SOC single point with band energies (11 atoms, 64 k-points, with a search for the band edges over many further k-points): 13 s on 16 vCPUs (Intel Xeon).", "Together these used 9.9 vCPU-minutes.", "Of these, the runs added for a study of the band edges with spin–orbit coupling (methods run: r²SCAN+SOC) used 3.5 vCPU-minutes.", "A calculation may also rest on runs that weren't added for it."]}}